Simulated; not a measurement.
{"formula": "Dy3Mn3Ga2Si", "space_group": "P-62m", "property": "magnetic ground state among collinear orders", "method": {"name": "r²SCAN", "program": "our DFT code", "known_error": "On metals of V to Ni other than oxides and halides in our tests, it told rightly whether a magnet has a net moment or is an antiferromagnet in 82 of 96, made strong magnets' net moments 14% too large on average, and gave moments to 13 of 22 that have no magnetic order. Its competing phases and elements may have used one too. Put on one zero, their energies agreed within 0.13 meV per atom in nine of ten, but about one magnetic run in fifty ended in another state."}, "notes": ["The moments are spins alone, and a site's is that within a sphere whose radius is about 0.4 of its atom's shortest bond.", "Dy is calculated as trivalent, with its 4f electrons held in the core, so their moment and levels are left out. Its PAW file is pslibrary's, regenerated with an added f projector that was set by agreement with VASP.", "r²SCAN can give a metal moments that are too large, or that the real one lacks, and can choose the wrong order.", "r²SCAN's large moments on Mn made several metals' volumes over 5% too large in our tests."], "caution": "Some of these results are doubtful; see the notes after them.", "structure": {"cell": {"a": 7.075, "c": 4.137}, "sites": [["Dy", "3f", 0.4165, 0, 0], ["Mn", "3g", 0.7698, 0, 0.5], ["Ga", "2d", "1/3", "2/3", 0.5], ["Si", "1a", 0, 0, 0]], "relaxed_in": "r²SCAN", "starting_structure": "a calculated one from the Materials Project"}, "values": {"magnetic_order_without_4f_moments": "antiferromagnetic", "kind_of_order_is_decided_in_this_method": true, "net_moment_without_4f_moments_μB_per_formula_unit": 0.0, "site_moments_without_4f_moments_μB": {"Dy": [0.07, -0.07, 0.03, -0.03, 0.0], "Mn": [3.88, -3.88, 3.83, -3.83], "Ga": [0.12, -0.12, 0.01, -0.01]}, "list_of_orders": [{"order": "the ground state's order (spins opposed in 2/3 of the Mn–Mn pairs at 2.98 Å, none at 4.00 Å and 1/3 at 4.86 Å)", "energy_meV_per_magnetic_atom": -110}, {"order": "spins opposed in 2/3 of the Mn–Mn pairs at 2.98 Å, none at 4.00 Å and 2/3 at 4.86 Å", "energy_meV_per_magnetic_atom": -82}, {"order": "spins opposed in 2/3 of the Mn–Mn pairs at 2.98 Å, all at 4.00 Å and 2/3 at 4.86 Å", "energy_meV_per_magnetic_atom": -56}, {"order": "spins opposed in 2/3 of the Mn–Mn pairs at 2.98 Å, all at 4.00 Å and 1/3 at 4.86 Å", "energy_meV_per_magnetic_atom": -36}, {"order": "parallel spins", "energy_meV_per_magnetic_atom": 0}]}, "ground_state": {"method": "r²SCAN", "program": "our DFT code", "energy_above_hull_meV_per_atom": 28}, "notes_on_the_results": {"notes": ["By their coarse meshes of k-points, the list's energies can be several meV off.", "The crystal lies 28 meV per atom above another structure of this formula, one from the Materials Project in space group P-6.", "Spins are opposed in 2/3 of the Mn–Mn pairs at 2.82 Å. The spins form (100) layers 1.4 to 3.3 Å apart, three up and three down.", "This is the lowest state found from eight collinear starts. The list's distances and energies, per Mn, are from rougher runs with fewer k-points, on the structure relaxed from parallel spins. With the two compared states relaxed and with the full k-points, this state lies 149 meV per Mn below parallel spins. The list leaves out further states, from −32 up.", "By our own fit to the orders' energies, the Mn–Mn pairs at 2.98 Å favour opposed spins, yet this order has 1/3 of them parallel. So a non-collinear order, which this search leaves out, is likely to be lower.", "In its magnetic order, a distortion strains the crystal by up to 0.6% and shifts atoms by up to 0.03 Å, which is averaged out in the structure that is given."]}}